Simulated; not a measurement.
{"formula": "ZrNiSn", "space_group": "F-43m", "property": "relaxed structure and ground state", "method": {"name": "PBE", "program": "dft", "in_general": "The crystal is relaxed with density functional theory in a plane-wave PAW code, using PBE, a GGA functional, with spin. DFT starts from a learned potential's guess (PET-MAD or PET-OMat) where that lies near the starting structure, and from the starting structure too where the guess goes far. A few collinear magnetic orders are tried wherever a moment survives, and the relaxation keeps the starting symmetry unless such an order lowers it. All this is at 0 K, for perfectly ordered crystals, without zero-point energy, spin–orbit coupling, a Hubbard U or long-range dispersion forces."}, "values": {"volume_Å3_per_atom": 19.38, "density_g_per_cm3": 7.67, "formation_energy_eV_per_atom": -0.695, "band_gap_eV": 0.51, "least_direct_gap_eV": 0.91, "magnetic_order": "none"}, "structure": {"cell": {"a": 6.15}, "sites": [["Zr", "4a", 0, 0, 0], ["Ni", "4c", 0.25, 0.25, 0.25], ["Sn", "4b", 0.5, 0.5, 0.5]], "relaxed_in": "PBE", "starting_structure": "a calculated one from the Materials Project", "before_relaxation": {"space_group": "F-43m", "cell": {"a": 6.115}, "sites": [["Zr", "4a", 0, 0, 0], ["Ni", "4c", 0.25, 0.25, 0.25], ["Sn", "4b", 0.5, 0.5, 0.5]]}}, "notes_on_the_results": {"notes": ["Relaxed ZrNiSn: space group F-43m, 3 atoms in the primitive cell, 19.38 Å³ per atom, 7.67 g/cm³", "Neighbours: Zr has 4 Ni at 2.66 Å and 6 Sn at 3.07 Å. Ni has 4 Zr at 2.66 Å and 4 Sn at 2.66 Å. Sn has 4 Ni at 2.66 Å and 6 Zr at 3.07 Å.", "Formation energy: −0.695 eV per atom, from hcp Zr (space group P6_3/mmc), ferromagnetic fcc Ni (space group Fm-3m) and grey Sn (space group Fd-3m).", "Magnetism: no moments survive from a start with parallel spins.", "Band gap (PBE): 0.51 eV, indirect, from Γ to X. The least direct gap is 0.91 eV, at X."]}, "run_times": {"this_calculation": ["PBE single point, 3 runs (3 atoms): from 1 s (864 k-points) to 6 s (6×6×6 k-mesh, spin-polarised) on 4 vCPUs, summing to 9 s.", "PBE relaxation (3 atoms, 7×7×7 k-mesh, 5 steps): 9 s on 4 vCPUs (Intel Xeon).", "PBE single point with band energies, 3 runs (3 atoms, 7×7×7 k-mesh): from 2 s (bands at 12 k-points) to 3 s (bands at 11 k-points) on 4 vCPUs, summing to 8 s.", "Together these used 1.7 vCPU-minutes."]}}